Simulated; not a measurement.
{"formula": "Ba3V2O8", "space_group": "R-3m", "property": "effective masses", "method": {"name": "r²SCAN without spin–orbit coupling or phonons, as the bare bands' conductivity masses, averaged over each edge's carriers at 300 K", "program": "The DFT code and BoltzTraP2 26.3.1"}, "notes": ["A carrier's mass is the harmonic mean over directions.", "The distance to the next band is the least at one k-point, among the states within 0.1 eV of the edge.", "Coordinates of k are in the reciprocal axes of the conventional cell.", "The remaining notes are on the crystal's structure and ground state.", "In our tests on thirteen oxides of pentavalent V, the gap in r²SCAN was from 13% narrower than the measured one to 30% wider, and more often wider."], "caution": "Some of these results are doubtful; see the notes after them.", "values": {"electron_mass_mₑ": 2.6, "electron_masses_by_direction_mₑ": {"in the ab plane": 2.9, "along c": 2.2}, "electron_density_of_states_mass_mₑ": 5.2, "effective_density_of_conduction_states_at_300_K_per_cm3": 2.9e+20, "conduction_bottom_at": "zone-boundary point k = (0.5, 0, 0.5)", "distance_to_the_next_conduction_band_eV": 0.19, "hole_mass_mₑ": 3.7, "hole_masses_by_direction_mₑ": {"in the ab plane": 5.7, "along c": 2.2}, "hole_density_of_states_mass_mₑ": 5.6, "effective_density_of_valence_states_at_300_K_per_cm3": 3.3e+20, "valence_top_at": "zone-boundary point k = (0, 0, 1.5)", "distance_to_the_next_valence_band_eV": 0.0}, "structure": {"cell": {"a": 5.79, "c": 21.345}, "sites": [["Ba", "3a", 0, 0, 0], ["Ba", "6c", 0, 0, 0.2051], ["V", "6c", 0, 0, 0.4072], ["O", "6c", 0, 0, 0.3277], ["O", "18h", 0.161, 0.839, 0.5657]], "relaxed_in": "r²SCAN", "starting_structure": "a measured one from the Crystallography Open Database"}, "ground_state": {"method": "r²SCAN", "program": "dft", "energy_above_hull_meV_per_atom": 0, "magnetic_order": "none"}, "notes_on_the_results": {"notes": ["Two bands meet at the valence top."], "on_the_method": {"known_error": "We have no test on bands as narrow as its holes', whose masses depend strongly on the functional, and whose real carriers often hop as small polarons, while in our tests the electrons' masses of 12 semiconductors were 8% off HSE06's."}}, "run_times": {"this_property": ["r²SCAN single point with band energies, 2 runs (13 atoms, 4×4×4 k-mesh): 5 s (bands at 32 k-points) and 6 s (bands at 39 k-points) on 4 vCPUs (AMD EPYC).", "r²SCAN single point with band energies, 3 runs (13 atoms, 4×4×4 k-mesh): from 14 s (bands at 216 k-points) to 22 s (bands at 320 k-points) on 16 vCPUs, summing to 55 s.", "BoltzTraP2, band interpolation and Boltzmann transport (13 atoms, 10 bands, 247 irreducible k-points): 8 s on 4 vCPUs (AMD EPYC).", "Together these used 16 vCPU-minutes."]}}